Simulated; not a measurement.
{"formula": "Rb3CaMn2Br9", "space_group": "P-3m1", "property": "effective masses", "method": {"name": "r²SCAN+U+rVV10 without spin–orbit coupling or phonons, as the bare bands' conductivity masses, averaged over each edge's carriers at 300 K", "program": "The DFT code and BoltzTraP2 26.3.1", "known_error": "We have no test on magnets, whose masses depend strongly on the functional and the U."}, "notes": ["A carrier's mass is the harmonic mean over directions.", "The distance to the next band is the least at one k-point, among the states within 0.1 eV of the edge.", "Spin–orbit coupling splits a degenerate valence top, and can make the holes' density-of-states mass lighter.", "The moments are held in their order, which a real crystal may have lost at 300 K. Another order, even of nearly the same energy, can halve or double a heavy mass.", "These masses can depend strongly on the U, and with the same U two codes differed by a quarter in one of our tests. Real carriers in such a crystal may hop as small polarons, which are left out.", "The remaining notes are on the crystal's structure and ground state.", "In our tests on five chlorides and bromides, the gap in r²SCAN with a U was up to 1.5 eV too narrow.", "r²SCAN+U+rVV10 can choose the wrong magnetic order, or give one to a crystal that really has none."], "values": {"electron_mass_mₑ": 0.81, "electron_masses_by_direction_mₑ": {"in the ab plane": 0.8, "along c": 0.85}, "electron_density_of_states_mass_mₑ": 0.6, "effective_density_of_conduction_states_at_300_K_per_cm3": 1.2e+19, "conduction_bottom_at": "Γ", "distance_to_the_next_conduction_band_of_its_spin_eV": 0.05, "hole_mass_mₑ": 3.0, "hole_masses_by_direction_mₑ": {"in the ab plane": 2.4, "along c": 6.2}, "hole_density_of_states_mass_mₑ": 6.6, "effective_density_of_valence_states_at_300_K_per_cm3": 4.3e+20, "valence_top_at": "A", "distance_to_the_next_valence_band_of_its_spin_eV": 0.0}, "structure": {"cell": {"a": 7.666, "c": 9.41}, "sites": [["Rb", "1a", 0, 0, 0], ["Rb", "2d", "1/3", "2/3", 0.3275], ["Ca", "1b", 0, 0, 0.5], ["Mn", "2d", "1/3", "2/3", 0.8394], ["Br", "3e", 0.5, 0, 0], ["Br", "6i", 0.1715, 0.8285, 0.6746]], "relaxed_in": "r²SCAN+U+rVV10 (U = 1.7 eV on Mn)", "starting_structure": "a calculated one from the Alexandria database"}, "ground_state": {"method": "r²SCAN+U+rVV10", "program": "dft", "energy_above_hull_meV_per_atom": 29, "magnetic_order": "antiferromagnetic"}, "notes_on_the_results": {"notes": ["Two bands of one spin meet at the valence top, to within 5 meV."]}, "run_times": {"this_property": ["r²SCAN+U+rVV10 single point with band energies, 6 runs (15 atoms, 100 k-points, spin-polarised): from 32 s (bands at 24 k-points) to 3.0 min (bands at 320 k-points) on 16 vCPUs (Intel Xeon), summing to 9.6 min.", "BoltzTraP2, band interpolation and Boltzmann transport (15 atoms, 26 bands, 461 irreducible k-points): 22 s on 4 vCPUs (AMD EPYC).", "Together these used 2.6 vCPU-hours."]}}